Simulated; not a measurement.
{"formula": "BaCuTiSe3", "space_group": "Cmcm", "property": "electric field gradients and quadrupole couplings", "method": {"name": "r²SCAN", "program": "dft", "known_error": "In our tests on 74 crystals, none a known magnet or with a U, 83 quadrupole couplings lay typically 10% from the measured ones, but small ones can be far off, and in four salts with nearly degenerate d orbitals Fe's Mössbauer splittings were mostly 1.6 to 3 times too large."}, "notes": ["The gradients are for atoms at rest. Vzz is the tensor's principal value of largest size. A coupling is the size of eQVzz/h, for the isotope's tabulated quadrupole moment Q (Stone, IAEA, INDC(NDS)-0833, 2021). A site's number counts its element's sites in the structure's order.", "The gradients are those of the magnetic state, whose order, uneven filling of the orbitals or slight distortion can give a site a gradient or an asymmetry that the structure's symmetry forbids. Where it makes a site's atoms differ, the largest is given. An NQR line leaves out the hyperfine field of that order, which would split it.", "The remaining notes are on the crystal's structure and ground state.", "r²SCAN can choose the wrong magnetic order, or give one to a crystal that really has none."], "caution": "Some of these results are doubtful; see the notes after them.", "values": {"sites": {"Ba": {"Vzz_1e21_V_per_m2": 2.29, "asymmetry": 0.46, "isotope": "137Ba", "quadrupole_coupling_size_MHz": 13.1, "highest_NQR_line_MHz": 6.75}, "Cu": {"Vzz_1e21_V_per_m2": 0.172, "asymmetry": 0.68, "Vzz_axis": "along b", "isotope": "63Cu", "quadrupole_coupling_size_MHz": 0.913, "highest_NQR_line_MHz": 0.491}, "Ti": {"Vzz_1e21_V_per_m2": 5.76, "asymmetry": 0.73, "isotope": "49Ti", "quadrupole_coupling_size_MHz": 34.4, "highest_NQR_line_MHz": 6.96}, "Se1": {"Vzz_1e21_V_per_m2": 3.51, "asymmetry": 0.84}, "Se2": {"Vzz_1e21_V_per_m2": 6.06, "asymmetry": 0.86}}}, "structure": {"cell": {"a": 4.044, "b": 13.831, "c": 9.988}, "sites": [["Ba", "4c", 0, 0.2474, 0.25], ["Cu", "4c", 0, 0.5309, 0.25], ["Ti", "4a", 0, 0, 0], ["Se", "4c", 0, 0.9338, 0.25], ["Se", "8f", 0, 0.3743, 0.5486]], "relaxed_in": "r²SCAN", "starting_structure": "a calculated one from the Alexandria database"}, "ground_state": {"method": "r²SCAN", "program": "dft", "energy_above_hull_meV_per_atom": 49, "magnetic_order": "ferromagnetic", "kind_of_order_is_decided_in_this_method": false}, "notes_on_the_results": {"notes": ["By Löwdin's projections, Cu's d orbitals hold 9.77 electrons, and dxy + dx²−y² − (dxz + dyz)/2 − dz² is −0.01, with z along the axis of Vzz. These counts move charge from anions to cations, so they compare only between sites with like neighbours, and to about 0.03 electron. A positive imbalance makes Vzz more positive, but uneven p orbitals, which aren't counted, often outweigh it.", "Where the asymmetry is near 1, Vzz's sign and axis say little.", "The remaining notes are on the crystal's structure and ground state.", "The magnetic order is undecided, since the lowest states are too close to rank with confidence.", "Without a U, the gap in r²SCAN of a compound with moments on an open d shell can be several times too narrow."]}, "run_times": {"this_property": ["r²SCAN single point with electric field gradients (12 atoms, 144 k-points, spin-polarised): 2.0 min on 4 vCPUs (Intel Xeon).", "r²SCAN single point (12 atoms, 144 k-points, spin-polarised): 2.4 min on 4 vCPUs (Intel Xeon).", "Together these used 18 vCPU-minutes."]}}